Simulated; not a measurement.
{"property": "binding energies and charge levels of a defect pair", "host": "wurtzite GaN", "formula": "GaN", "space_group": "P6_3mc", "defect": "Si on a site of Ga next to a vacancy of Ga", "symbol": "Si_Ga–v_Ga", "method": "The defects' values and the gaps are calculated by DFT, and not measured. The main ones are the hybrid HSE06's, with r²SCAN's beside them where those were obtained. The program is the DFT code (and for some runs version 0.2.0), a plane-wave PAW code, at 420 eV, with one mean-value k-point in each supercell. In every functional the cell is held at r²SCAN's lattice, and the host's sites and the distances between them are r²SCAN's. At each charge r²SCAN relaxed many starts in the small cell (sites, bonds made or broken, spins and random moves), and the best of those in the main cell. HSE06 then relaxed the best few at the charges that might be stable, with further starts where a carrier might settle on one atom. Charged cells have Kumagai and Oba's correction (Phys. Rev. B 89, 195205), by our own code, with the static permittivity. Band edges are the perfect crystal's in the same functional, a hybrid's from a coarse mesh plus r²SCAN's change to a fine one, and they aren't shifted to the measured gap. As a check of the size, r²SCAN's lowest structures were relaxed again in the large cell. There is no spin–orbit coupling, dispersion term or vibrational energy. Each run's spin is collinear and fixed. Open shells with no net spin were tried only on dangling bonds in a covalent crystal, or where some moments had turned over by themselves. Holes on separate anions were mostly tried only with parallel spins, so their net spin is undecided.", "known_error": "Against 60 measured levels of pairs, most of them in Si and none a deep one in an oxide, this method's HSE06 missed by 0.09 eV on average and by at most 0.42, so close levels or spins may be in the wrong order, and 14 of the 60 came out metastable or at or beyond a band's edge. Against 18 measured binding energies HSE06 missed by 0.21 eV on average and by at most 0.74, nearly always binding too strongly. Other functionals' values weren't checked against measurements. Levels in wide-gap oxides and nitrides are probably less sure, since they move with the share of exact exchange. The large cell moved about 95% of r²SCAN's levels and bindings by 0.09 eV or less, though it tends to move a layered host's further. Searching 61 defects again, with three times the random moves, found a lower state in HSE06 for 5 of them, by 0.2 to 0.5 eV, and at 7 of 183 stable charges.", "definitions": "The two parts are nearest neighbours of their kinds of site, and an interstitial lies beside its partner or on an atom beside it. A binding energy is the separate parts' energy less the pair's, so it's positive where they attract. At a fixed charge the parts share it in the cheapest way that their counted states allow, which may leave a hole (h⁺) or an electron (e⁻) to the crystal. At a given Fermi level each has its own stable charge, and electrons come and go at that level. A neutral defect is the lowest of its neutral state and its charged ones with their carriers given to the crystal, at the band's edge or self-trapped. Each charge has the lowest sites, shape and spin that were found for it, so a level may join states on unlike sites. Levels are thermodynamic. Stable charges, structures and unlabelled values are HSE06's. A level at or just beyond an edge is of a localised state, and may lie inside the real gap, above all where HSE06's is too narrow. Another functional's values are for the same charges, from its own valence band, and may lie outside its own gap. They're left out where no such state was obtained in it, or its lowest isn't counted. A state isn't counted if a carrier has over 30% of its weight spread on the far half of the atoms, so shallow, hydrogen-like levels are missing, and such a donor or acceptor shows as charged across the gap. Nor is one in which the host breaks down at an extreme charge, by joining its anions with more holes than the parts bring or by further atoms leaving their sites, though most that have a milder charge's shape do count, as do most pairs with v_O at +2. Such states weren't searched in full. A state's energy is its cell's less the perfect cell's, with its electrons exchanged at the valence band's top and no reservoir for its atoms. Its nearest atoms are in Å from its middle. An atom's moment is the spin in its share of the cell, which can be a neighbour's dangling bond's. A small v is a vacancy.", "notes_with_values_in_HSE06_unless_they_name_another_method": ["Some of these results are doubtful; see the notes after them."], "band_gap_eV": {"HSE06": 3.2, "r2SCAN": 2.35}, "binding_energies": {"at_fixed_charge": [{"reaction": "Si_Ga(+1) + v_Ga(0) → Si_Ga–v_Ga(+1)", "binding_eV": {"HSE06": 0.46, "r2SCAN": 0.31, "r2SCAN_in_the_large_cell": 0.32}}, {"reaction": "Si_Ga(+1) + v_Ga(-1) → Si_Ga–v_Ga(0)", "binding_eV": {"HSE06": 0.94, "r2SCAN": 0.91, "r2SCAN_in_the_large_cell": 0.93}}, {"reaction": "Si_Ga(+1) + v_Ga(-2) → Si_Ga–v_Ga(-1)", "binding_eV": {"HSE06": 1.29, "r2SCAN": 1.27, "r2SCAN_in_the_large_cell": 1.27}}, {"reaction": "Si_Ga(+1) + v_Ga(-3) → Si_Ga–v_Ga(-2)", "binding_eV": {"HSE06": 1.65, "r2SCAN": 1.62, "r2SCAN_in_the_large_cell": 1.59}}], "by_fermi_level_in_HSE06": [{"fermi_level": "the valence band's top", "reaction": "Si_Ga(+1) + v_Ga(+1) + e⁻ → Si_Ga–v_Ga(+1)", "binding_eV": {"HSE06": -0.26}}, {"fermi_level": "mid-gap", "reaction": "Si_Ga(+1) + v_Ga(-1) + e⁻ → Si_Ga–v_Ga(-1)", "binding_eV": {"HSE06": 1.06}}, {"fermi_level": "the conduction band's bottom", "reaction": "Si_Ga(+1) + v_Ga(-3) → Si_Ga–v_Ga(-2)", "binding_eV": {"HSE06": 1.65}}], "between_neutral_defects_in_HSE06": {"binding_eV": {"HSE06": 2.72}, "with_their_carriers_in_the_crystal": ["Si_Ga(+1)"]}, "further_apart_in_r2SCAN": {"charge": -2, "about": "Some pairings beyond nearest neighbours, on the nearest pair's kinds of site, each relaxed once at its spin, with no search. A negative energy means that it's bound more strongly.", "pairings": [{"sites_apart_Å": 4.5, "energy_above_the_nearest_pair_eV": {"r2SCAN": 0.57}}, {"sites_apart_Å": 4.5, "energy_above_the_nearest_pair_eV": {"r2SCAN": 0.61}}, {"sites_apart_Å": 4.5, "energy_above_the_nearest_pair_eV": {"r2SCAN": 0.63}}, {"sites_apart_Å": 4.5, "energy_above_the_nearest_pair_eV": {"r2SCAN": 0.7}}]}}, "stable_charges_in_HSE06": [1, 0, -1, -2], "charge_transition_levels": [{"transition": "(+1/0)", "above_valence_band_eV": {"HSE06": 0.94, "r2SCAN": 0.38, "r2SCAN_in_the_large_cell": 0.4}, "below_conduction_band_in_HSE06_eV": 2.26}, {"transition": "(0/-1)", "above_valence_band_eV": {"HSE06": 1.48, "r2SCAN": 1.0, "r2SCAN_in_the_large_cell": 1.01}, "below_conduction_band_in_HSE06_eV": 1.72}, {"transition": "(-1/-2)", "above_valence_band_eV": {"HSE06": 1.86, "r2SCAN": 1.39, "r2SCAN_in_the_large_cell": 1.43}, "below_conduction_band_in_HSE06_eV": 1.33}], "parts_alone": {"Si_Ga": {"stable_charges_in_HSE06": [1], "charge_transition_levels": []}, "v_Ga": {"stable_charges_in_HSE06": [1, 0, -1, -2, -3], "charge_transition_levels": [{"transition": "(+1/0)", "above_valence_band_eV": {"HSE06": 0.72, "r2SCAN": 0.04, "r2SCAN_in_the_large_cell": 0.04}, "below_conduction_band_in_HSE06_eV": 2.48}, {"transition": "(0/-1)", "above_valence_band_eV": {"HSE06": 1.42, "r2SCAN": 0.98, "r2SCAN_in_the_large_cell": 1.0}, "below_conduction_band_in_HSE06_eV": 1.78}, {"transition": "(-1/-2)", "above_valence_band_eV": {"HSE06": 1.83, "r2SCAN": 1.36, "r2SCAN_in_the_large_cell": 1.35}, "below_conduction_band_in_HSE06_eV": 1.37}, {"transition": "(-2/-3)", "above_valence_band_eV": {"HSE06": 2.22, "r2SCAN": 1.74, "r2SCAN_in_the_large_cell": 1.74}, "below_conduction_band_in_HSE06_eV": 0.98}]}}, "states": [{"method": "HSE06", "charge": 2, "stable_for_fermi_levels_eV": null, "net_spin_μB": 0, "structure": "One Si lies on a 4-fold site of Ga, with 4 N at 1.76 to 1.78 Å. A 4-fold site of Ga is empty, 3.27 Å from the Si. Its largest moments, in μB, are 0.86 on N, -0.86 on N, 0.85 on N and -0.83 on N. With opposed moments it may be a broken-symmetry stand-in, in which case the true spin state and the gaps to other spins may differ.", "energy_eV": {"HSE06": 6934.731}, "of_which_Kumagai_Oba_correction_eV": 0.293}, {"method": "HSE06", "charge": 1, "stable_for_fermi_levels_eV": [0.0, 0.94], "net_spin_μB": 1, "structure": "One Si lies on a 4-fold site of Ga, with 4 N at 1.70 to 1.81 Å. A 4-fold site of Ga is empty, 3.19 Å from the Si. Its largest moments, in μB, are 0.86 on N, -0.86 on N and 0.85 on N. With opposed moments it may be a broken-symmetry stand-in, in which case the true spin state and the gaps to other spins may differ.", "energy_eV": {"HSE06": 6934.627}, "of_which_Kumagai_Oba_correction_eV": -0.026, "nearest_atoms": ["Si 1.59 -0.02 -0.01", "N 0.25 -0.89 -0.60", "N 3.10 -0.82 -0.57", "N 1.61 1.69 -0.58", "N 1.61 0.02 1.80", "N -1.60 2.09 -0.71", "N -1.60 0.02 2.21", "N -3.40 -1.02 -0.71"], "next_state_found": {"method": "HSE06", "higher_by_eV": {"HSE06": 0.01}, "net_spin_μB": 3, "structure": "One Si lies on a 4-fold site of Ga, with 4 N at 1.71 to 1.80 Å. A 4-fold site of Ga is empty, 3.18 Å from the Si. Its largest moments, in μB, are 0.87 on N, 0.87 on N and 0.86 on N."}}, {"method": "HSE06", "charge": 0, "stable_for_fermi_levels_eV": [0.94, 1.48], "net_spin_μB": 2, "structure": "One Si lies on a 4-fold site of Ga, with 4 N at 1.69 to 1.80 Å. A 4-fold site of Ga is empty, 3.19 Å from the Si. Its largest moments, in μB, are 0.85 on N and 0.85 on N.", "energy_eV": {"HSE06": 6935.567}, "of_which_Kumagai_Oba_correction_eV": 0, "nearest_atoms": ["Si 0.78 1.39 -0.01", "N -0.64 0.70 -0.64", "N 0.82 1.38 1.79", "N 2.27 0.55 -0.58", "N 0.85 3.10 -0.57", "N -0.78 -1.42 2.05", "N 1.01 -2.44 -0.71", "N -2.59 -2.44 -0.71"], "next_state_found": {"method": "HSE06", "higher_by_eV": {"HSE06": 0.02}, "net_spin_μB": 0, "structure": "One Si lies on a 4-fold site of Ga, with 4 N at 1.69 to 1.80 Å. A 4-fold site of Ga is empty, 3.19 Å from the Si. Its largest moments, in μB, are -0.86 on N and 0.85 on N. With opposed moments it may be a broken-symmetry stand-in, in which case the true spin state and the gaps to other spins may differ."}}, {"method": "HSE06", "charge": -1, "stable_for_fermi_levels_eV": [1.48, 1.86], "net_spin_μB": 1, "structure": "One Si lies on a 4-fold site of Ga, with 4 N at 1.69 to 1.81 Å. A 4-fold site of Ga is empty, 3.18 Å from the Si. Its largest moments, in μB, are 0.85 on N.", "energy_eV": {"HSE06": 6937.047}, "of_which_Kumagai_Oba_correction_eV": 0.355, "nearest_atoms": ["Si 0.78 1.39 -0.01", "N -0.65 0.74 -0.64", "N 2.26 0.55 -0.58", "N 0.81 1.39 1.79", "N 0.86 3.11 -0.57", "N 0.91 -2.40 -0.68", "N -0.80 -1.40 2.12", "N -2.59 -2.44 -0.72"], "next_state_found": {"method": "HSE06", "higher_by_eV": {"HSE06": 0.02}, "net_spin_μB": 1, "structure": "One Si lies on a 4-fold site of Ga, with 4 N at 1.69 to 1.81 Å. A 4-fold site of Ga is empty, 3.19 Å from the Si. Its largest moments, in μB, are 0.84 on N."}}, {"method": "HSE06", "charge": -2, "stable_for_fermi_levels_eV": [1.86, 3.2], "net_spin_μB": 0, "structure": "One Si lies on a 4-fold site of Ga, with 4 N at 1.69 to 1.81 Å. A 4-fold site of Ga is empty, 3.19 Å from the Si.", "energy_eV": {"HSE06": 6938.909}, "of_which_Kumagai_Oba_correction_eV": 0.993, "nearest_atoms": ["Si -0.81 -1.37 -0.01", "N -0.97 0.18 -0.64", "N 0.66 -2.23 -0.58", "N -0.79 -1.40 1.79", "N -2.27 -2.30 -0.57", "N 2.56 0.38 -0.69", "N 0.81 3.40 -0.69", "N 0.81 1.37 2.17"], "next_state_found": {"method": "HSE06", "higher_by_eV": {"HSE06": 0.08}, "net_spin_μB": 0, "structure": "One Si lies on a 4-fold site of Ga, with 4 N at 1.69 to 1.82 Å. A 4-fold site of Ga is empty, 3.18 Å from the Si."}}], "search": {"charges_tried": [-4, -3, -2, -1, 0, 1, 2, 3, 4], "r2SCAN_relaxations_in_the_small_cell": 487, "r2SCAN_relaxations_in_the_main_cell": 37, "HSE06_relaxations": 19}, "host_crystal": {"lattice": "relaxed in r²SCAN", "primitive_cell_Å": ["3.1830 0.0000 0.0000", "-1.5915 2.7566 0.0000", "0.0000 0.0000 5.1833"], "atoms_Å": ["Ga 0.0000 1.8377 0.0001", "Ga 1.5915 0.9189 2.5917", "N 0.0000 1.8377 1.9530", "N 1.5915 0.9189 4.5447"], "static_permittivity_in_r2SCAN_xx_yy_zz": [9.6, 9.6, 10.6], "supercells": {"small": {"atoms": 72, "nearest_image_Å": 9.9}, "main": {"atoms": 156, "nearest_image_Å": 12.6, "matrix": [[3, -1, 1], [-2, -3, 2], [1, -2, -2]], "k_point": [0.23, 0.27, 0.25]}, "large": {"atoms": 312, "nearest_image_Å": 16.4}}}, "notes_on_the_results": {"notes_with_values_in_HSE06_unless_they_name_another_method": ["Si_Ga–v_Ga(+1) has another spin within 0.1 eV, so its spin is undecided.", "Si_Ga–v_Ga(0) has another spin within 0.1 eV, so its spin is undecided.", "Si_Ga–v_Ga(+3) has a state in which atoms of the host have joined or left their sites to take the further holes, which isn't counted. It would lie under the less positive charges for a Fermi level below 0.27 eV.", "v_Ga(+1) has another spin within 0.1 eV, so its spin is undecided.", "v_Ga(0) has another spin within 0.1 eV, so its spin is undecided.", "v_Ga(+2) has a state in which atoms of the host have joined or left their sites to take the further holes, which isn't counted. It would lie under the less positive charges for a Fermi level below 0.34 eV.", "v_Ga(+3) has a state in which atoms of the host have joined or left their sites to take the further holes, which isn't counted. It would lie under the less positive charges for a Fermi level below 0.28 eV."]}, "run_times": ["search of many r²SCAN relaxations, four at a time, in the small cell, 14 runs (71 to 72 atoms): 507 to 2,184 s each on 16 vCPUs (AMD EPYC).", "r²SCAN relaxation, in the main cell, 42 runs: 49 to 439 s each on 8 vCPUs (AMD EPYC).", "HSE06 band edges, in the primitive cell (4 atoms): 11 s on 32 vCPUs (AMD EPYC).", "r²SCAN band edges, in the primitive cell, 2 runs (4 atoms): 6 to 9 s each on 32 vCPUs (AMD EPYC).", "HSE06 relaxation, in the main cell, 20 runs: 6 to 26 s each on one H100.", "r²SCAN relaxation, in the large cell: 58 s on 32 vCPUs (AMD EPYC).", "r²SCAN relaxation, in the large cell, 5 runs: 6 to 25 s each on one H100."]}